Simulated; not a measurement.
{"formula": "SrCaCr2O8", "space_group": "I-4m2", "property": "second-order optical susceptibility", "method": {"name": "r²SCAN perturbation theory to third order, for the electrons at low frequency with the ions held", "program": "The DFT code, with our own scripts for the figures over directions", "known_error": "In our tests on 17 crystals with gaps over 1.5 eV in r²SCAN, a main entry was typically 15% from the one measured with infrared light and at worst 3 times it, in NaNO₂, and small entries were far rougher."}, "notes": ["The response has local fields but no excitons, and keeps r²SCAN's own gap, which is about 2.7 eV on its k-mesh, though a mesh can miss the band edges.", "d is half of χ⁽²⁾, in Voigt's notation with x, y and z along a, b and c. Symmetry, and Kleinman's at low frequency, gives the entries that aren't listed, and all change sign in the inverted crystal.", "A powder's d is Kurtz and Perry's root mean square over orientations, which ignores phase matching. The largest d is a size, without its sign.", "Miller's ratio is the powder's d over the cube of the mean linear susceptibility.", "The remaining notes are on the crystal's structure and ground state.", "In a chromate or an alkali metal's vanadate, the gap in r²SCAN can be too wide, as four were by 15 to 23% in our tests."], "structure": {"cell": {"a": 7.393, "c": 6.391}, "sites": [["Sr", "2a", 0, 0, 0], ["Ca", "2c", 0, 0.5, 0.25], ["Cr", "2b", 0, 0, 0.5], ["Cr", "2d", 0, 0.5, 0.75], ["O", "8i", 0.1786, 0, 0.653], ["O", "8i", 0.3262, 0, 0.0911]], "relaxed_in": "r²SCAN", "starting_structure": "a calculated one from the Alexandria database"}, "values": {"powder_d_pm_per_V": 0.41, "largest_d_with_pump_and_harmonic_polarised_alike_pm_per_V": 0.56, "light_polarised_for_that_d": "at θ = 55° from z and φ = 0° from x", "d_pm_per_V": {"d31": -0.49}, "refractive_indices_for_light_polarised": {"across c": 1.774, "along c": 1.88}, "miller_ratio_pm_per_V": 0.035}, "ground_state": {"method": "r²SCAN", "program": "dft", "energy_above_hull_meV_per_atom": 16, "magnetic_order": "none"}, "run_times": {"this_property": ["r²SCAN DFPT Raman tensors and χ⁽²⁾ with their ground state (12 atoms, 4×4×4 k-mesh, further k-points of its own for the field's response): 24 s on 16 vCPUs (Intel Xeon)."]}}